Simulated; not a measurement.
{"formula": "V5W(PO4)6", "space_group": "P1", "property": "band gap", "method": {"name": "HSE06, without phonons or spin–orbit coupling", "program": "dft", "known_error": "In our tests on 44 magnetic insulators of 3d metals, HSE06 missed the measured gap, mostly an edge of absorption, by 0.7 eV on average, and was usually too wide."}, "notes": ["The least direct gap is taken within one spin.", "Spin–orbit coupling, which is left out, may change this gap.", "An atomic sphere holds only a third to three quarters of a 4d or 5d ion's spin.", "Coordinates of k are in the reciprocal axes of the conventional cell.", "The remaining notes are on the crystal's structure and ground state.", "The gap in r²SCAN+U may be too narrow, but a U on Mo or W can also open a gap in a crystal that is really a metal.", "The magnetic orders were compared without spin–orbit coupling, which is strong on W, and can change which is lowest.", "r²SCAN+U can choose the wrong magnetic order, or give one to a crystal that really has none.", "With a U, an order of the d orbitals can distort a crystal far more than it really does."], "caution": "Some of these results are doubtful; see the notes after them.", "values": {"band_gap_eV": 1.62, "gap_type": "indirect, but nearly direct", "valence_top_at": "zone-boundary point k = (0.5, 0.5, 0)", "conduction_bottom_at": "Γ", "least_direct_gap_eV": 1.63, "least_direct_gap_at": "Γ", "band_gap_with_spin_orbit_eV": null, "sizes_of_the_largest_moments_within_atomic_spheres_μB": {"V": 2.31, "W": 0.41}}, "structure": {"cell": {"a": 8.468, "b": 8.515, "c": 8.528, "alpha": 60.6, "beta": 60.99, "gamma": 60.96}, "sites": [["V", "1a", 0, 0, 0], ["V", "1a", 0.1418, 0.1378, 0.1407], ["V", "1a", 0.4996, 0.4989, 0.5005], ["V", "1a", 0.642, 0.6394, 0.6393], ["V", "1a", 0.8561, 0.8594, 0.8592], ["W", "1a", 0.3556, 0.3561, 0.3567], ["P", "1a", 0.0359, 0.7519, 0.4583], ["P", "1a", 0.2461, 0.5427, 0.9528], ["P", "1a", 0.4569, 0.0347, 0.7528], ["P", "1a", 0.5433, 0.953, 0.2478], ["P", "1a", 0.7533, 0.4577, 0.0356], ["P", "1a", 0.9516, 0.2452, 0.5432], ["O", "1a", 0.0006, 0.1787, 0.3879], ["O", "1a", 0.0078, 0.8039, 0.6162], ["O", "1a", 0.0569, 0.9088, 0.2609], ["O", "1a", 0.0891, 0.7371, 0.9464], ["O", "1a", 0.1122, 0.3174, 0.5007], ["O", "1a", 0.1803, 0.3852, 0.0006], ["O", "1a", 0.2378, 0.5872, 0.4343], ["O", "1a", 0.26, 0.0574, 0.9071], ["O", "1a", 0.3187, 0.4987, 0.1127], ["O", "1a", 0.3871, 0.9992, 0.1797], ["O", "1a", 0.4081, 0.5561, 0.7609], ["O", "1a", 0.4371, 0.2369, 0.5866], ["O", "1a", 0.497, 0.8853, 0.6817], ["O", "1a", 0.4979, 0.1127, 0.3195], ["O", "1a", 0.5552, 0.76, 0.41], ["O", "1a", 0.588, 0.4353, 0.2365], ["O", "1a", 0.614, 0.0071, 0.8105], ["O", "1a", 0.6828, 0.4962, 0.8845], ["O", "1a", 0.7377, 0.9468, 0.0925], ["O", "1a", 0.7587, 0.4055, 0.5577], ["O", "1a", 0.8078, 0.6157, 0.0086], ["O", "1a", 0.8859, 0.6797, 0.4943], ["O", "1a", 0.9096, 0.2611, 0.0572], ["O", "1a", 0.9454, 0.088, 0.739]], "relaxed_in": "r²SCAN+U (U = 1 eV on V and 3 eV on W)", "starting_structure": "a calculated one from the Alexandria database"}, "ground_state": {"method": "r²SCAN+U", "program": "dft", "energy_above_hull_meV_per_atom": 33, "band_gap_eV": 0.86, "band_gap_with_spin_orbit_eV": 0.7, "magnetic_order": "ferrimagnetic", "kind_of_order_is_decided_in_this_method": false}, "notes_on_the_results": {"notes": ["Both edges belong to the minority spin.", "HSE06 can hold up moments and open a false gap in a compound of a 4d or 5d metal that is really a metal, as many ruthenates and molybdates are.", "HSE06 with spin–orbit coupling isn't set up here for magnets. The change that the coupling makes in r²SCAN+U would leave a gap of 1.46 eV, but what it does to this partly filled shell there needn't hold in HSE06.", "The remaining notes are on the crystal's structure and ground state.", "The crystal's structure is within 0.1 Å of space group R3.", "The crystal's relaxation began in space group R3 with 36 atoms in the primitive cell, and didn't keep that symmetry.", "The lowest calculated mixture of competing phases rests on the fitted energy of W, with which that metal's compounds are usually off by 0.1 eV for each of its atoms, and seldom by over 0.3. Alloys and other metal-rich compounds of W are left out in r²SCAN+U, and one of them might lower the mixture.", "The magnetic order is undecided, since the lowest states are too close to rank with confidence."]}, "run_times": {"this_property": ["HSE06 single point with band energies (36 atoms, 3×3×3 k-mesh, bands at 9 k-points, spin-polarised): 2.4 min on 32 vCPUs (AMD EPYC)."]}}